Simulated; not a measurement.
{"formula": "Sr2Ni3IrGe4", "space_group": "P-4m2", "property": "electric field gradients and quadrupole couplings", "method": {"name": "r²SCAN", "program": "our DFT code", "known_error": "These runs use our DFT code's usual PAW data, as the ground state did."}, "notes": ["The gradients are for atoms at rest. Vzz is the tensor's principal value of largest size. A coupling is the size of eQVzz/h, for the isotope's tabulated quadrupole moment Q (Stone, IAEA, INDC(NDS)-0833, 2021). A site's number counts its element's sites in the structure's order.", "Spin–orbit coupling is left out, which can move the gradients at and beside Ir. In our tests it moved some heavy elements' by next to nothing, and Bi's in Bi₂Se₃ by over half.", "The gradients are those of the magnetic state, whose order, uneven filling of the orbitals or slight distortion can give a site a gradient or an asymmetry that the structure's symmetry forbids. Where it makes a site's atoms differ, the largest is given. An NQR line leaves out the hyperfine field of that order, which would split it."], "caution": "Some of these results are doubtful; see the notes after them.", "values": {"sites": {"Sr": {"Vzz_1e21_V_per_m2": -0.64, "asymmetry": 0.03, "isotope": "87Sr", "quadrupole_coupling_size_MHz": 4.69, "highest_NQR_line_MHz": 0.781}, "Ni1": {"Vzz_1e21_V_per_m2": -2.31, "asymmetry": 0.0, "isotope": "61Ni", "quadrupole_coupling_size_MHz": 9.04, "highest_NQR_line_MHz": 4.52}, "Ni2": {"Vzz_1e21_V_per_m2": -3.18, "asymmetry": 0.01, "isotope": "61Ni", "quadrupole_coupling_size_MHz": 12.4, "highest_NQR_line_MHz": 6.22}, "Ir": {"Vzz_1e21_V_per_m2": -0.63, "asymmetry": 0.0, "Vzz_axis": "along c", "isotope": "191Ir", "quadrupole_coupling_size_MHz": 12.5, "highest_NQR_line_MHz": 6.23}, "Ge1": {"Vzz_1e21_V_per_m2": -10.9, "asymmetry": 0.0, "isotope": "73Ge", "quadrupole_coupling_size_MHz": 51.8, "highest_NQR_line_MHz": 8.63}, "Ge2": {"Vzz_1e21_V_per_m2": -11.0, "asymmetry": 0.0, "isotope": "73Ge", "quadrupole_coupling_size_MHz": 52.3, "highest_NQR_line_MHz": 8.71}, "Ge3": {"Vzz_1e21_V_per_m2": 3.93, "asymmetry": 0.18, "isotope": "73Ge", "quadrupole_coupling_size_MHz": 18.6, "highest_NQR_line_MHz": 3.09}}}, "structure": {"cell": {"a": 4.146, "c": 10.193}, "sites": [["Sr", "2g", 0, 0.5, 0.2565], ["Ni", "1a", 0, 0, 0], ["Ni", "2g", 0, 0.5, 0.6217], ["Ir", "1b", 0.5, 0.5, 0], ["Ge", "1c", 0.5, 0.5, 0.5], ["Ge", "1d", 0, 0, 0.5], ["Ge", "2g", 0, 0.5, 0.8691]], "relaxed_in": "r²SCAN", "starting_structure": "a calculated one from the Alexandria database"}, "ground_state": {"method": "r²SCAN", "program": "our DFT code", "energy_above_hull_meV_per_atom": 38, "magnetic_order": "ferromagnetic", "kind_of_order_is_decided_in_this_method": false}, "notes_on_the_results": {"notes": ["By Löwdin's projections in our DFT code, Ir's d orbitals hold 8.08 electrons, and dxy + dx²−y² − (dxz + dyz)/2 − dz² is −0.17, with z along the axis of Vzz. These counts move charge from anions to cations, so they compare only between sites with like neighbours, and to about 0.03 electron. A positive imbalance makes Vzz more positive, but uneven p orbitals, which aren't counted, often outweigh it.", "The gradient at Ir is less sure than the known error says.", "The gradient at Ni1 and Ni2 is less sure than the known error says. In our repeats of gradients over 0.3 × 10²¹ V/m² that passed our other checks, our DFT code's and VASP's sizes differed by over a quarter at 17 of 48 sites of Ni, against 4% of the sites of most other elements.", "At Sr, Ni1, Ni2, Ge1, Ge2 and Ge3, a coarser mesh of k-points may change the gradient by up to a quarter, or by 0.04 × 10²¹ V/m² where it is small.", "The remaining notes are on the crystal's structure and ground state.", "The magnetic order is undecided, since the lowest states are too close to rank with confidence. DFT often gives a metal weak moments that the real one lacks, so this one's may not be real."]}, "run_times": {"this_property": ["Our DFT code, r²SCAN single point with electric field gradients (10 atoms, 2,250 k-points, spin-polarised): 1.8 min on 16 vCPUs (Intel Xeon).", "Our DFT code, r²SCAN single point with electric field gradients on a coarser k-mesh as a check (10 atoms, 1,024 k-points, spin-polarised): 5.9 min on 4 vCPUs (Intel Xeon).", "Our DFT code, r²SCAN single point (10 atoms, 576 k-points, spin-polarised): 77 s on 16 vCPUs (AMD EPYC).", "Together these used 74 vCPU-minutes."]}}